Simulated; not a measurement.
{"formula": "NaLi2ZnF6", "space_group": "C2/c", "property": "magnetic ground state among collinear orders", "method": {"name": "r²SCAN", "program": "dft", "known_error": "On insulators without a U in our tests, it told rightly whether a magnet has a net moment or is an antiferromagnet in 124 of 135, missed measured ordered moments by 0.4 μB on average, and gave an order to 9 of 22 that really have none. Its competing phases and elements may have used any of our builds. Put on one zero, their energies agreed within 0.13 meV per atom in nine of ten, but about one magnetic run in fifty ended in another state."}, "notes": ["The moments are spins alone, and a site's is that within a sphere whose radius is about 0.4 of its atom's shortest bond.", "A label such as F1 counts that element's sites, in the structure's order."], "caution": "Some of these results are doubtful; see the notes after them.", "structure": {"cell": {"a": 9.321, "b": 9.331, "c": 5.355, "beta": 99.02}, "sites": [["Na", "4e", 0, 0.0841, 0.25], ["Li", "8f", 0.1817, 0.4131, 0.3102], ["Zn", "4e", 0, 0.7252, 0.25], ["F", "8f", 0.1039, 0.2704, 0.0733], ["F", "8f", 0.1199, 0.113, 0.6427], ["F", "8f", 0.1324, 0.4165, 0.6372]], "relaxed_in": "r²SCAN", "starting_structure": "a calculated one from the Alexandria database"}, "values": {"magnetic_order": "ferromagnetic", "kind_of_order_is_decided_in_this_method": false, "net_moment_μB_per_formula_unit": 1.0, "magnetisation_T": 0.1, "site_moments_μB": {"Zn": 0.3, "F1": 0.2, "F2": 0.07, "F3": 0.08}, "list_of_orders": [{"order": "parallel spins", "energy_meV_per_magnetic_atom": 0}, {"order": "spins opposed in half of the Zn–Zn pairs at 4.98 Å and none at 5.02 Å", "energy_meV_per_magnetic_atom": 0.7}, {"order": "spins opposed in half of the Zn–Zn pairs at 4.98 Å and half at 5.02 Å", "energy_meV_per_magnetic_atom": 0.9}, {"order": "spins opposed in none of the Zn–Zn pairs at 4.98 Å and half at 5.02 Å", "energy_meV_per_magnetic_atom": 1.0}, {"order": "spins opposed in all of the Zn–Zn pairs at 4.98 Å and all at 5.02 Å", "energy_meV_per_magnetic_atom": 1.0}]}, "ground_state": {"method": "r²SCAN", "program": "dft", "energy_above_hull_meV_per_atom": 44}, "notes_on_the_results": {"notes": ["By their coarse meshes of k-points, the list's energies can be several meV off.", "The magnetic order is undecided, since the lowest states are too close to rank with confidence. One of them has opposed spins and no net moment, and the values are for another.", "This is the lowest state found from 11 collinear starts. The list's distances and energies, per Zn, are from rougher runs with fewer k-points, on the structure relaxed from parallel spins. With the full k-points, and relaxed only where that promised a gain, the best other state lies 0.7 meV per Zn higher. The gap depends on the order: in r²SCAN and on the same k-points, another state, with opposed spins and no net moment, has a gap of 0.25 eV. The list leaves out further states, from +1.2 up.", "In r²SCAN, a gap as narrow as this crystal's is often half the real one, or less."]}}